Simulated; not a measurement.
{"step": "Rh(EtCp)(cod)* → Rh(cod)* + (EtCp)*", "covered_by": "H*, 20 in the cell, or 11.2 a nm²", "abbreviations": {"EtCp": "ethylcyclopentadienyl, C7H9", "cod": "1,5-cyclooctadiene, C8H12"}, "face": "Rh(211)", "about": "Part of a network of reactions for the thermal atomic layer deposition of Rh on itself. The slab was cut from the crystal at rev-vdW-DF2's lattice (a = 3.811 Å), and is 8.4 Å thick, with its lowest 50% of atoms held. It has (111) terraces three atoms wide, between (100) steps. In rev-vdW-DF2's tests of this slab with Cl, CO and an adatom, a finer k-mesh than the energies' moved an energy of adsorption by up to 0.02 eV (1.3%), a wider cell (where the site was the same) by 0.006 eV (0.4%), and more held layers by 0.03 eV (1.7%), where the percentages are of those energies' mean size. The clean slab has no moment in rev-vdW-DF2, but r²SCAN+rVV10 has a magnetic state that is 2 meV an atom lower, which isn't used.", "method": "Plane-wave PAW DFT in our DFT code. rev-vdW-DF2 made the structures and vibrations, from starts that learned potentials proposed, and r²SCAN+rVV10, optB88-vdW and RPBE are single points on those structures. optB88-vdW is close kin to rev-vdW-DF2, so their agreement shows little. RPBE has no dispersion, so it binds large fragments too weakly, to the slab and to each other. A star marks what is adsorbed. Energies are electronic, with no zero-point energy unless they say so. PET-MAD ran with D3 dispersion. The slab is Rh120, with its lowest 60 atoms held, in a cell of 1.78 nm² by 27.5 Å, with a dipole correction. Its k-mesh is 2×2 shifted for structures and 2×2 shifted for energies, which are extrapolated from a Gaussian smearing of 0.2 eV. Each energy had a search for lower electronic states. rev-vdW-DF2's also tested for a magnet, and the other methods have spin only where it found one. In a bond or a structure the slab's atoms are marked (s) and the layer's (l), and z is from the slab's highest atom under the layer alone. Atoms count as bonded within 1.22 times the sum of their covalent radii plus 0.1 Å, and hollows of different stacking aren't told apart. Wavenumbers are with the slab held still, so by the reduced mass the stretch of a bond to one of its atoms is too low, by up to about half where that atom is much the lighter. The layer is held still too, so the stretch of a heavy atom's bond to one of its light atoms can be several times too low. The layer's copies are spectators, and whatever the equation names is added to them. Every structure has that same count, which stay whole on the slab but are arranged anew, and its energy is taken against the layer alone, as its own search arranged it, which needn't be the lowest way. What is added can squeeze the spectators into the rest of a small cell, which can cost more than on a wide face at this coverage. Only a metal atom that is added, bare or in a complex, may bond to spectators, and not if one of its ligands is their like. Any other bond to one counts as another species, and so as another step. Whether such a layer would form, or last at a process's temperature, isn't tested here. Each reactant and product is at its lowest found, in a cell of its own with the whole layer. But Rh(EtCp)(cod)* was sought by landing the free molecule, so a lower form may lie behind a barrier. A path may pass through such a form, and the values still count from the given one.", "the_layer_alone_in_rev-vdW-DF2": {"copies_by_their_bonds": {"H to 2 Rh": 10, "H to 3 Rh": 10}}, "search": "The learned potential PET-MAD began 32 scans, tried tops in 64 further arrangements of the spectators, and refined the lowest. A further search put DFT's top on the clean face among the spectators. DFT tried only the lowest few paths, and a lower one may exist. Moves between sites, of the spectators too, are taken to be faster than the step.", "known_errors": ["Against 15 barriers of small molecules on Ru, Rh, Ir and NiAl, derived from measurements (three are those of functionals that match molecular beams, one of them RPBE), the mean absolute error was 0.41 eV (46% of the mean size) in rev-vdW-DF2, 0.50 (55%) in r²SCAN+rVV10, 0.35 (39%) in optB88-vdW and 0.16 (18%) in RPBE. On average rev-vdW-DF2 put the 7 from the gas 0.56 eV (77%) too low, the 5 splittings on the surface 0.29 eV (31%) too low and the 3 recombinations 0.28 eV (22%) too high. In rev-vdW-DF2, 29 differences between them of over 0.2 eV (0.87 on average) were 58% off, and 86% had the right sign. So rev-vdW-DF2 missed our pass mark (0.2 eV and 25%, with differences under 50% off and 85% right in sign). RPBE met it. Trends between faces are barely tested. No measured case had a halogen, a precursor or a large ligand, or was on Mo or a silicide.", "In all 26 whole reactions that were checked against tabulated enthalpies (of metal halides, carbonyls and RuO₄), all four methods put the way from the gaseous precursor to the film too far uphill, by a mean 1.6 to 1.9 eV a molecule (47% to 57% of the mean size). Their spread doesn't show this error, and how it's shared among the steps is unknown.", "That check is of clean faces. Among spectators only two values were checked, water's binding among O on Ru and CO's barrier to burning among O on Rh (with 0.44 of a layer, against the measured 0.5), and the mean absolute error was 0.18 eV (20% of the mean size) in rev-vdW-DF2, 0.33 (37%) in r²SCAN+rVV10, 0.18 (21%) in optB88-vdW and 0.27 (30%) in RPBE. These are too few for a pass.", "A lower arrangement may exist. A fragment that is no step's reactant has seldom had such a start.", "Of 161 random states and tops on covered faces, a search twice as long from another seed found one lower by over 0.1 eV for 29 (18%), by 1.12 eV at most, and only a higher one for 25. It found one for 1 of the 2 that had none.", "In 14 random cases with no spin in the narrower cells, VASP's r²SCAN+rVV10 gave the saddles' heights over their two ends within 0.008 eV of this program's on average (1.0% of their mean size), and 0.04 eV at worst."], "outcome": "The top is a saddle that was converged on DFT's forces, with a negative curvature along its mode. DFT relaxations from its two sides gave the structures before and after it. Those could stop at 0.05 eV/Å, so either may be a shelf and no true minimum.", "top_above_the_reactants_eV": {"covered": {"rev-vdW-DF2": 0.24, "r²SCAN+rVV10": 0.2, "optB88-vdW": 0.24, "RPBE": 0.06, "range": "0.18 eV, 97% of their mean size (0.04 eV without RPBE)"}, "clean": {"rev-vdW-DF2": 0.45, "r²SCAN+rVV10": 0.51, "optB88-vdW": 0.47, "RPBE": 0.39}}, "top_above_the_free_molecule_eV": {"covered": {"rev-vdW-DF2": -2.09, "r²SCAN+rVV10": -2.81, "optB88-vdW": -2.03, "RPBE": 1.14, "range": "3.95 eV, 196% of their mean size (0.78 eV without RPBE)", "signs": "differ, but only by RPBE's"}, "clean": {"rev-vdW-DF2": -2.79, "r²SCAN+rVV10": -3.38, "optB88-vdW": -2.7, "RPBE": 0.7}}, "rise_of_the_top_from_the_clean_face_eV": {"rev-vdW-DF2": 0.71, "r²SCAN+rVV10": 0.57, "optB88-vdW": 0.66, "RPBE": 0.45, "range": "0.26 eV, 44% of their mean size (0.14 eV without RPBE)", "signs": "agree"}, "entrance": "PET-MAD pressed the molecule through the layer onto the slab and lifted it off in several ways, and DFT relaxed only the highest point of the lowest one or two, with the height of its centre held and springs that keep its bonds from stretching far, which can raise it. A point whose layer then moved by over 0.8 Å is passed over, so the easiest way in may be lower. It lay 3.1 Å from the slab, and at -0.50 eV against the free molecule in rev-vdW-DF2. So no clear barrier over the gas was seen, but the potential may hide one further in.", "rates": {"about": "By transition-state theory, at kT/h over the highest in free energy of the top and the two sides, with no tunnelling, diffusion or count of equivalent paths. Where two fragments meet, a constant is per site, and is to be multiplied by both coverages. The adsorbate's atoms vibrate harmonically on a rigid slab, with imaginary modes and those under 50 cm⁻¹ raised to that, which understates the entropy of what is loosely bound. They leave out the layer's own vibrations and the entropy of its arrangements. The products apart have no energy here, so no rise to them is counted.", "°C": [200, 300, 400], "forward": {"rev-vdW-DF2_zero_point_change_to_the_top_eV": 0.0, "rev-vdW-DF2_prefactor_over_the_top_at_300_°C_per_s": "9.5e+12", "log10_rate_constant_per_s": {"rev-vdW-DF2": [10.4, 10.9, 11.2], "r²SCAN+rVV10": [10.8, 11.2, 11.5], "optB88-vdW": [10.4, 10.9, 11.2], "RPBE": [12.3, 12.4, 12.5], "range": [1.9, 1.5, 1.3], "range_without_RPBE": [0.4, 0.3, 0.3]}}, "from_the_gas": {"about": "Of an ideal gas that is trapped at every collision, and then either leaves or takes this step, on 15 sites a nm². It assumes a free way to where the path begins, which may be a ready hole in the layer, so the real chance may be orders of magnitude lower.", "collisions_per_site_and_s_at_10_Pa": [4600.0, 4200.0, 3900.0], "log10_chance_per_collision_if_the_way_in_is_free": {"rev-vdW-DF2": [0.0, 0.0, 0.0], "r²SCAN+rVV10": [0.0, 0.0, 0.0], "optB88-vdW": [0.0, 0.0, 0.0], "RPBE": [-18.5, -16.3, -14.8], "range": [18.5, 16.3, 14.8], "range_without_RPBE": [0.0, 0.0, 0.0]}}}, "in_rev-vdW-DF2": {"apart": {"Rh(EtCp)(cod)*": "Rh to 2 Rh; C to 1 Rh (×4); Rh to a spectator's H"}, "along_the_path": {"before": {"eV_against_the_top_on_the_structures_mesh": -0.07, "parting_Rh1–C16_Å": 2.53, "bonded": "Rh to 3 Rh; C to 1 Rh (×5); Rh to a spectator's H"}, "top": {"eV_against_the_top_on_the_structures_mesh": 0.0, "parting_Rh1–C16_Å": 3.0, "bonded": "Rh to 3 Rh; C to 1 Rh (×5); Rh to a spectator's H"}, "after": {"eV_against_the_top_on_the_structures_mesh": -0.66, "parting_Rh1–C16_Å": 4.61, "bonded": "Rh to 3 Rh; C to 1 Rh (×5); Rh to a spectator's H (×2)"}}, "at_the_top": {"bonds_to_the_slab_Å": {"Rh1–Rh(s)": [2.9, 2.95, 2.99], "C9–Rh(s)": [2.2], "C10–Rh(s)": [2.22], "C12–Rh(s)": [2.17], "C14–Rh(s)": [2.15], "C16–Rh(s)": [2.26]}, "own_bonds_Å": {"C2–C6": 1.53, "C6–C9": 1.51, "C9–C10": 1.48, "C10–C12": 1.43, "C12–C14": 1.47, "C9–C16": 1.44, "C14–C16": 1.47, "Rh1–C18": 2.2, "Rh1–C20": 2.15, "C18–C20": 1.41, "C20–C22": 1.52, "C22–C25": 1.55, "Rh1–C28": 2.17, "C25–C28": 1.52, "Rh1–C30": 2.16, "C28–C30": 1.41, "C30–C32": 1.5, "C18–C35": 1.51, "C32–C35": 1.54}, "bader_charge_e": 0.27, "bader_charges_e": {"Rh1": 0.32, "C2": 0.03, "C6": 0.05, "C9": -0.07, "C10": -0.09, "C12": -0.08, "C14": -0.07, "C16": -0.1, "C18": -0.09, "C20": -0.08, "C22": 0.04, "C25": 0.04, "C28": -0.09, "C30": -0.06, "C32": 0.04, "C35": 0.05}, "work_function_eV": {"the_layer_alone": 5.7, "with_it": 4.35}, "wavenumbers_cm-1": "20i 50 54 59 74 81 95 106 110 166 182 183 207 220 234 254 264 304 311 334 341 354 378 416 421 462 482 537 574 583 597 655 675 715 743 763 764 769 802 807 819 836 839 849 867 874 909 926 950 953 960 965 969 988 1000 1024 1036 1045 1050 1073 1139 1146 1154 1162 1184 1186 1201 1215 1220 1257 1268 1278 1282 1303 1307 1315 1336 1338 1349 1359 1369 1385 1401 1432 1436 1437 1445 1450 1454 1462 2522 2884 2910 2916 2918 2929 2932 2941 2944 2966 2979 2987 2995 3002 3008 3017 3066 3073 3089 3102 3207", "to_the_nearest_spectators_Å": ["Rh1–H(l) 1.78", "H33–H(l) 2.29", "H36–H(l) 2.30"], "structure_Å": "Rh1 0.00 0.00 1.36; C2 -4.16 -4.73 2.87; H3 -3.83 -5.66 3.35; H4 -4.86 -4.22 3.55; H5 -4.72 -5.00 1.96; C6 -2.97 -3.84 2.54; H7 -2.26 -4.45 1.90; H8 -2.36 -3.65 3.45; C9 -3.30 -2.52 1.89; C10 -4.66 -2.11 1.49; H11 -5.52 -2.78 1.54; C12 -4.76 -0.68 1.55; H13 -5.70 -0.14 1.68; C14 -3.45 -0.13 1.94; H15 -3.42 0.73 2.62; C16 -2.58 -1.30 2.16; H17 -1.72 -1.26 2.81; C18 1.84 -0.65 2.37; H19 2.50 -1.11 1.62; C20 0.74 -1.43 2.79; H21 0.61 -2.41 2.32; C22 0.16 -1.26 4.18; H23 -0.69 -1.96 4.31; H24 0.91 -1.58 4.92; C25 -0.31 0.18 4.46; H26 -1.23 0.16 5.06; H27 0.44 0.71 5.08; C28 -0.56 1.00 3.20; H29 -1.59 1.35 3.07; C30 0.43 1.75 2.54; H31 0.09 2.62 1.96; C32 1.87 1.81 2.97; H33 2.45 2.30 2.16; H34 1.98 2.46 3.85; C35 2.48 0.42 3.23; H36 3.56 0.45 3.02; H37 2.38 0.14 4.29; Rh(s) -0.40 1.01 -1.42; Rh(s) 2.08 0.15 -0.72; Rh(s) -2.56 0.54 0.11; Rh(s) -2.08 -2.10 0.11; Rh(s) -4.48 -1.22 -0.54; H(l) 0.33 -0.31 -0.36; H(l) 4.17 3.28 1.00; H(l) 4.67 0.66 1.01"}}, "notes": ["The two faces' tops are bound in unlike ways, so their difference includes a change of path.", "In RPBE the reactant lies above the free molecule at this structure, so barriers and rates from that state mean little there."], "doubts": ["Some of these results are doubtful; see the notes after them."], "notes_on_the_results": {"doubts": ["Rh(EtCp)(cod)* has a ring that lies on the surface, and holds its Rh by only one carbon, so it's well on the way to splitting.", "Rh(EtCp)(cod)* on the clean face has a ring that lies on the slab, and holds its Rh by only one carbon, so it's well on the way to splitting.", "In rev-vdW-DF2 1 of 5 starts of Rh(EtCp)(cod)* on the clean face didn't stay as they were. The lowest of those became Rh(cod)* + (EtCp)*, 1.08 eV below the given state, which may be short-lived."]}, "run_times": ["a search for a fragment's layers with the learned potential PET-MAD (162 atoms): 3,652 s on 16 vCPUs (AMD EPYC).", "anneals by molecular dynamics, and relaxations with a learned potential, and not DFT (140 atoms): 106 s on one shared H100.", "relaxations with a learned potential, and not DFT (140 atoms): 1 s on one shared H100.", "rev-vdW-DF2 relaxation of a slab in our DFT code, 4 runs (140 atoms): 114 to 231 s each on 16 vCPUs (AMD EPYC).", "rev-vdW-DF2 single point on a slab in our DFT code, with a search for lower electronic states, 4 runs (140 to 177 atoms): 77 to 1,601 s each on 16 vCPUs (AMD EPYC, Intel Xeon).", "a search for a fragment's poses with the learned potential PET-MAD (157 atoms): 3,440 s on 16 vCPUs (AMD EPYC).", "a search for a step's saddles with the learned potential PET-MAD, 3 runs (157 to 177 atoms): 2,166 to 2,854 s each on 16 vCPUs (AMD EPYC, Intel Xeon).", "a search for a fragment's poses among spectators with the learned potential PET-MAD (177 atoms): 1,913 s on 16 vCPUs (Intel Xeon).", "rev-vdW-DF2 search for a saddle and its ends in our DFT code, with the learned potential PET-MAD choosing the steps (177 atoms): 8,582 s on 16 vCPUs (AMD EPYC).", "r²SCAN+rVV10 single point on a slab in our DFT code, with a search for lower electronic states, 2 runs (140 to 177 atoms): 224 to 573 s each on 16 vCPUs (AMD EPYC, Intel Xeon).", "optB88-vdW single point on a slab in our DFT code, with a search for lower electronic states, 2 runs (140 to 177 atoms): 86 to 166 s each on 16 vCPUs (AMD EPYC, Intel Xeon).", "RPBE single point on a slab in our DFT code, with a search for lower electronic states, 2 runs (140 to 177 atoms): 63 to 92 s each on 16 vCPUs (AMD EPYC).", "rev-vdW-DF2 force constants of an adsorbate by finite differences in our DFT code, 7 runs (177 atoms): 2,564 to 6,265 s each on 16 vCPUs (AMD EPYC, Intel Xeon)."]}